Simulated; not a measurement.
{"formula": "Zr2TiAgO", "space_group": "P4/mmm", "property": "magnetic ground state among collinear orders", "method": {"name": "r²SCAN", "program": "dft", "known_error": "On metals with no moment on V to Ni or in an f shell in our tests, it told rightly whether a magnet has a net moment or is an antiferromagnet in 4 of 7, gave moments to 7 of 18 that have no magnetic order, and made weak magnets' moments several times too large. Its competing phases and elements may have used any of our builds. Put on one zero, their energies agreed within 0.13 meV per atom in nine of ten, but about one magnetic run in fifty ended in another state."}, "notes": ["The moments are spins alone, and a site's is that within a sphere whose radius is about 0.4 of its atom's shortest bond.", "r²SCAN can give a metal moments that are too large, or that the real one lacks, and can choose the wrong order."], "caution": "Some of these results are doubtful; see the notes after them.", "values": {"magnetic_order": "antiferromagnetic", "kind_of_order_is_decided_in_this_method": true, "net_moment_μB_per_formula_unit": 0.0, "site_moments_μB": {"Ti": [0.61, -0.61]}, "list_of_orders": [{"order": "the ground state's order (spins opposed in all of the Ti–Ti pairs at 4.04 Å and none at 4.52 Å)", "energy_meV_per_magnetic_atom": -7.5}, {"order": "spins opposed in none of the Ti–Ti pairs at 4.04 Å and all at 4.52 Å (0.5 μB on Ti)", "energy_meV_per_magnetic_atom": -5.8}, {"order": "spins opposed in none of the Ti–Ti pairs at 4.04 Å and half at 4.52 Å (0.5 μB on Ti)", "energy_meV_per_magnetic_atom": -3.4}, {"order": "spins opposed in all of the Ti–Ti pairs at 4.04 Å and half at 4.52 Å", "energy_meV_per_magnetic_atom": -1.2}, {"order": "parallel spins (0.4 μB on Ti)", "energy_meV_per_magnetic_atom": 0}]}, "structure": {"cell": {"a": 4.512, "c": 4.049}, "sites": [["Zr", "2e", 0, 0.5, 0.5], ["Ti", "1a", 0, 0, 0], ["Ag", "1c", 0.5, 0.5, 0], ["O", "1b", 0, 0, 0.5]], "relaxed_in": "r²SCAN", "starting_structure": "a calculated one from the Alexandria database"}, "ground_state": {"method": "r²SCAN", "program": "dft", "energy_above_hull_meV_per_atom": 103}, "notes_on_the_results": {"notes": ["By their coarse meshes of k-points, the list's energies can be several meV off.", "Spins are opposed in all of the Ti–Ti pairs at 4.05 Å and in none at 4.51 Å. The spins form alternating (001) layers, 4.0 Å apart. The pairs that O bridges at over 140° are Ti–O–Ti at 4.05 Å (180°), all opposed.", "This is the lowest state found from seven collinear starts. The list's distances and energies, per Ti, are from rougher runs with fewer k-points, on the structure relaxed from parallel spins. With the two compared states relaxed and with the full k-points, this state lies 15.3 meV per Ti below parallel spins. The list leaves out further states, from +7.9 up."]}}